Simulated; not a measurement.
{"formula": "BaSrAgGe3", "space_group": "Fmmm", "property": "relaxed structure and formation energy", "method": {"name": "r²SCAN", "program": "dft", "known_error": "On alloys and other crystals with few anions or none in our tests, it missed measured formation enthalpies by 0.05 eV per atom and volumes by 1.5% on average. Its competing phases and elements may have used any of our builds. Put on one zero, their energies agreed within 0.13 meV per atom in nine of ten, but about one magnetic run in fifty ended in another state."}, "notes": ["A learned potential took the relaxation's first steps, and DFT finished it. No distortion of lower symmetry was looked for, except any that an order of spins or orbitals brings, so the crystal may be unstable against one.", "The hull is built from a list of measured and predicted phases of these elements, in the same method. Most of those were relaxed by a learned potential and then loosely by DFT, which in a few left the potential's cell as it was.", "In our tests the cohesive energies of 22 transition metals missed by 0.4 eV per atom on average, and a compound carries its elements' errors in proportion.", "The states at the Fermi level are averaged over about 0.1 eV.", "A label such as Ge1 counts that element's sites, in the structure's order.", "The formation energy is relative to bcc Ba, fcc Sr (ferromagnetic in r²SCAN, unlike the real metal; the moments lower that metal by about 8 meV per Sr atom), fcc Ag and diamond Ge.", "Our list of phases has no other structure of this formula, so none was compared."], "values": {"formation_energy_eV_per_atom": -0.599, "energy_above_hull_meV_per_atom": 12, "cohesive_energy_eV_per_atom": 3.66, "band_gap_eV": 0.0, "states_at_fermi_level_per_eV_per_atom": 0.19, "unenhanced_sommerfeld_coefficient_mJ_per_K2_per_mol_of_atoms": 0.44, "density_g_per_cm3": 5.71, "volume_Å3_per_atom": 26.7, "magnetic_order": "none", "dimensions_of_bonding": 3, "is_polar": false, "nearest_neighbours_Å": {"Ge–Ge": 2.45, "Ag–Ge": 2.56, "Sr–Ge": 3.4, "Ba–Ag": 3.5}, "neighbours": {"Ba": "4 Ag at 3.50 Å and 8 Ge (4 at 3.51 and 4 at 3.52 Å)", "Sr": "10 Ge (2 at 3.40, 4 at 3.41 and 4 at 3.53 Å) and 2 Ag at 3.50 Å", "Ag": "3 Ge (2 at 2.56 and 1 at 2.65 Å), 4 Ba at 3.50 Å and 2 Sr at 3.50 Å", "Ge1": "2 Ge at 2.50 Å, 1 Ag at 2.65 Å, 2 Sr at 3.40 Å and 4 Ba at 3.51 Å", "Ge2": "2 Ge at 2.45 and 2.50 Å, 1 Ag at 2.56 Å, 4 Sr (2 at 3.41 and 2 at 3.53 Å) and 2 Ba at 3.52 Å"}, "lowest_mixture_of_other_formulas": [{"formula": "Ba2AgGe3", "space_group": "Fddd", "share_of_atoms": 0.5, "formation_energy_eV_per_atom": -0.621, "structure_is_by_analogy": true}, {"formula": "Sr2AgGe3", "space_group": "Fmmm", "share_of_atoms": 0.5, "formation_energy_eV_per_atom": -0.6, "structure_is_from": "OQMD"}], "energy_above_that_mixture_meV_per_atom": 12}, "structure": {"cell": {"a": 8.779, "b": 9.56, "c": 15.27}, "sites": [["Ba", "8f", 0.25, 0.25, 0.25], ["Sr", "8h", 0, 0.2439, 0], ["Ag", "8i", 0, 0, 0.3358], ["Ge", "8i", 0, 0, 0.162], ["Ge", "16n", 0.2468, 0, 0.0804]], "relaxed_in": "r²SCAN", "before_relaxation": {"source": "a calculated one from the Open Quantum Materials Database", "space_group": "Fmmm", "cell": {"a": 8.878, "b": 9.565, "c": 15.413}, "sites": [["Ba", "8f", 0.25, 0.25, 0.25], ["Sr", "8h", 0, 0.245, 0], ["Ag", "8i", 0, 0, 0.3351], ["Ge", "8i", 0, 0, 0.162], ["Ge", "16n", 0.2472, 0, 0.0806]]}}, "notes_on_the_results": {"notes": ["No moments survive from a start with parallel spins.", "It has no gap, as the valence and conduction bands overlap, by at least 0.41 eV."]}, "run_times": {"relaxation_and_ground_state": ["The learned potential PET-MAD, first guess at the structure, which DFT may not use (12 atoms): 14 s on 4 vCPUs (Intel Xeon).", "r²SCAN single point, 2 runs (12 atoms): 19 s (32 k-points, spin-polarised) and 22 s (128 k-points, light settings) on 4 vCPUs (Intel Xeon).", "r²SCAN single point, 2 runs (12 atoms): 11 s (128 k-points, spin-polarised, light settings) and 14 s (288 k-points) on 16 vCPUs (AMD EPYC).", "r²SCAN relaxation (12 atoms, 128 k-points, 4 steps): 8 s on 16 vCPUs (AMD EPYC).", "r²SCAN single point with band energies, 3 runs (12 atoms, 147 k-points): from 9 s (bands at 29 k-points) to 45 s (bands at 417 k-points) on 16 vCPUs (AMD EPYC), summing to 83 s.", "r²SCAN single point with band energies (12 atoms, 147 k-points, bands at 10 k-points): 40 s on 4 vCPUs (Intel Xeon).", "Together these used 37 vCPU-minutes."]}}